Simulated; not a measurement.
{"series": "Responses to fields and strains: AlN with 6 B on cation sites and 6 X on cation sites, in a cell of 48 formula units, stress-free", "what_changes": "the element X", "about": "These values are gathered from the members' own records, and the series may have further members that aren't given here. A pair of members is compared in the methods that have both. The methods disagree on it if two put it in opposite orders, each by more than any stated margin, and it's otherwise too close to tell if one is within that margin. Signs are counted likewise. A percentage is null where the mean size is within the margin. Agreement between methods doesn't show that they're right.", "quantities": [{"quantity": "the wurtzite phase's static permittivity along c", "methods_and_checks": ["DFT, for one domain at 0 K, from structures that the learned potential PET-MAD proposed. Each functional has its own relaxations. Against measurements, the static permittivity of stress-free cells in r²SCAN+rVV10 had errors of −35 to +15% (9 values) in AlN and its alloys."], "members": [{"member": "Y", "r²SCAN+rVV10": 11.23, "r²SCAN": 11.22, "PBEsol": 12.44, "LDA": 11.88, "HSE06": 11.12}, {"member": "La", "r²SCAN+rVV10": 13.73, "r²SCAN": 13.81, "PBEsol": 14.69, "LDA": 14.4, "HSE06": 13.49}, {"member": "Gd", "r²SCAN+rVV10": 11.21, "r²SCAN": 11.22, "PBEsol": 12.15, "LDA": 11.98, "HSE06": 11.09}], "agreement": {"margin": 0.05, "all methods": {"on_each_member's_sign": {"agree": 3, "disagree": 0}, "on_each_pair's_order": {"agree": 2, "disagree": 1}}, "r²SCAN against r²SCAN+rVV10": {"on_each_member's_sign": {"agree": 3, "disagree": 0}, "on_each_pair's_order": {"agree": 2, "disagree": 0, "too_close_to_tell": 1}, "mean_difference": 0.0267, "mean_absolute_difference_as_percent_of_the_mean_size": 0.3, "mean_absolute_difference_in_changes_between_members_as_percent_of_their_mean_size": 3.6}, "PBEsol against r²SCAN+rVV10": {"on_each_member's_sign": {"agree": 3, "disagree": 0}, "on_each_pair's_order": {"agree": 2, "disagree": 0, "too_close_to_tell": 1}, "mean_difference": 1.04, "mean_absolute_difference_as_percent_of_the_mean_size": 8.6, "mean_absolute_difference_in_changes_between_members_as_percent_of_their_mean_size": 10.7}, "LDA against r²SCAN+rVV10": {"on_each_member's_sign": {"agree": 3, "disagree": 0}, "on_each_pair's_order": {"agree": 2, "disagree": 0, "too_close_to_tell": 1}, "mean_difference": 0.697, "mean_absolute_difference_as_percent_of_the_mean_size": 5.8, "mean_absolute_difference_in_changes_between_members_as_percent_of_their_mean_size": 4.8}, "HSE06 against r²SCAN+rVV10": {"on_each_member's_sign": {"agree": 3, "disagree": 0}, "on_each_pair's_order": {"agree": 2, "disagree": 0, "too_close_to_tell": 1}, "mean_difference": -0.157, "mean_absolute_difference_as_percent_of_the_mean_size": 1.3, "mean_absolute_difference_in_changes_between_members_as_percent_of_their_mean_size": 5.2}}}, {"quantity": "the wurtzite phase's e33, in C/m²", "methods_and_checks": ["DFT, for one domain at 0 K, from structures that the learned potential PET-MAD proposed. Each functional has its own relaxations. Against measurements, the constants e of stress-free cells in r²SCAN+rVV10 had errors of −13 to +24% (14 values) in AlN and its alloys."], "members": [{"member": "Y", "r²SCAN+rVV10": 1.63, "r²SCAN": 1.61, "PBEsol": 1.4, "LDA": 2.02, "HSE06": 1.66}, {"member": "La", "r²SCAN+rVV10": 1.65, "r²SCAN": 1.6, "PBEsol": 1.72, "LDA": 1.8, "HSE06": 1.64}, {"member": "Gd", "r²SCAN+rVV10": 1.56, "r²SCAN": 1.53, "PBEsol": 1.56, "LDA": 1.56, "HSE06": 1.59}], "agreement": {"margin": 0.015, "all methods": {"on_each_member's_sign": {"agree": 3, "disagree": 0}, "on_each_pair's_order": {"agree": 1, "disagree": 2}}, "r²SCAN against r²SCAN+rVV10": {"on_each_member's_sign": {"agree": 3, "disagree": 0}, "on_each_pair's_order": {"agree": 2, "disagree": 0, "too_close_to_tell": 1}, "mean_difference": -0.0333, "mean_absolute_difference_as_percent_of_the_mean_size": 2.1, "mean_absolute_difference_in_changes_between_members_as_percent_of_their_mean_size": 33.3}, "PBEsol against r²SCAN+rVV10": {"on_each_member's_sign": {"agree": 3, "disagree": 0}, "on_each_pair's_order": {"agree": 2, "disagree": 1}, "mean_difference": -0.0533, "mean_absolute_difference_as_percent_of_the_mean_size": 6.2, "mean_absolute_difference_in_changes_between_members_as_percent_of_their_mean_size": 333.3}, "LDA against r²SCAN+rVV10": {"on_each_member's_sign": {"agree": 3, "disagree": 0}, "on_each_pair's_order": {"agree": 2, "disagree": 1}, "mean_difference": 0.18, "mean_absolute_difference_as_percent_of_the_mean_size": 11.2, "mean_absolute_difference_in_changes_between_members_as_percent_of_their_mean_size": 433.3}, "HSE06 against r²SCAN+rVV10": {"on_each_member's_sign": {"agree": 3, "disagree": 0}, "on_each_pair's_order": {"agree": 2, "disagree": 1}, "mean_difference": 0.0167, "mean_absolute_difference_as_percent_of_the_mean_size": 1.4, "mean_absolute_difference_in_changes_between_members_as_percent_of_their_mean_size": 44.4}}}, {"quantity": "the wurtzite phase's d33 with its plane clamped, in pm/V", "methods_and_checks": ["DFT, for one domain at 0 K, from structures that the learned potential PET-MAD proposed. Each functional has its own relaxations. Against measurements, the constants d of stress-free cells in r²SCAN+rVV10 had errors of −22 to +28% (9 values) in AlN and its alloys."], "members": [{"member": "Y", "r²SCAN+rVV10": 5.9, "r²SCAN": 5.77, "PBEsol": 6.38, "LDA": 7.29, "HSE06": 6.04}, {"member": "La", "note": "Its own record lists a doubt. The wurtzite phase's softest strain has a modulus of 43 GPa in r²SCAN+rVV10, 50 GPa in r²SCAN, 39 GPa in PBEsol, 23 GPa in LDA and 53 GPa in HSE06, so the constants d that involve it are uncertain.", "r²SCAN+rVV10": 5.71, "r²SCAN": 5.59, "PBEsol": 6.45, "LDA": 6.42, "HSE06": 5.75}, {"member": "Gd", "r²SCAN+rVV10": 5.42, "r²SCAN": 5.3, "PBEsol": 6.08, "LDA": 5.93, "HSE06": 5.57}], "agreement": {"margin": 0.05, "all methods": {"on_each_member's_sign": {"agree": 3, "disagree": 0}, "on_each_pair's_order": {"agree": 2, "disagree": 1}}, "r²SCAN against r²SCAN+rVV10": {"on_each_member's_sign": {"agree": 3, "disagree": 0}, "on_each_pair's_order": {"agree": 3, "disagree": 0}, "mean_difference": -0.123, "mean_absolute_difference_as_percent_of_the_mean_size": 2.2, "mean_absolute_difference_in_changes_between_members_as_percent_of_their_mean_size": 2.1}, "PBEsol against r²SCAN+rVV10": {"on_each_member's_sign": {"agree": 3, "disagree": 0}, "on_each_pair's_order": {"agree": 2, "disagree": 1}, "mean_difference": 0.627, "mean_absolute_difference_as_percent_of_the_mean_size": 11.0, "mean_absolute_difference_in_changes_between_members_as_percent_of_their_mean_size": 54.2}, "LDA against r²SCAN+rVV10": {"on_each_member's_sign": {"agree": 3, "disagree": 0}, "on_each_pair's_order": {"agree": 3, "disagree": 0}, "mean_difference": 0.87, "mean_absolute_difference_as_percent_of_the_mean_size": 15.3, "mean_absolute_difference_in_changes_between_members_as_percent_of_their_mean_size": 183.3}, "HSE06 against r²SCAN+rVV10": {"on_each_member's_sign": {"agree": 3, "disagree": 0}, "on_each_pair's_order": {"agree": 3, "disagree": 0}, "mean_difference": 0.11, "mean_absolute_difference_as_percent_of_the_mean_size": 1.9, "mean_absolute_difference_in_changes_between_members_as_percent_of_their_mean_size": 22.9}}}, {"quantity": "the wurtzite phase's thickness coupling kt², in %", "methods_and_checks": ["DFT, for one domain at 0 K, from structures that the learned potential PET-MAD proposed. Each functional has its own relaxations. Against measurements, the coupling of stress-free cells in r²SCAN+rVV10 had errors of −4 to +94% (7 values) in AlN and its alloys."], "members": [{"member": "Y", "r²SCAN+rVV10": 8.8, "r²SCAN": 8.6, "PBEsol": 7.5, "LDA": 12.3, "HSE06": 9.2}, {"member": "La", "r²SCAN+rVV10": 7.2, "r²SCAN": 6.8, "PBEsol": 7.9, "LDA": 8.3, "HSE06": 7.3}, {"member": "Gd", "r²SCAN+rVV10": 7.9, "r²SCAN": 7.6, "PBEsol": 8.1, "LDA": 8.0, "HSE06": 8.3}], "agreement": {"margin": 0.15, "all methods": {"on_each_member's_sign": {"agree": 3, "disagree": 0}, "on_each_pair's_order": {"agree": 0, "disagree": 3}}, "r²SCAN against r²SCAN+rVV10": {"on_each_member's_sign": {"agree": 3, "disagree": 0}, "on_each_pair's_order": {"agree": 3, "disagree": 0}, "mean_difference": -0.3, "mean_absolute_difference_as_percent_of_the_mean_size": 3.8, "mean_absolute_difference_in_changes_between_members_as_percent_of_their_mean_size": 12.5}, "PBEsol against r²SCAN+rVV10": {"on_each_member's_sign": {"agree": 3, "disagree": 0}, "on_each_pair's_order": {"agree": 1, "disagree": 2}, "mean_difference": -0.133, "mean_absolute_difference_as_percent_of_the_mean_size": 9.2, "mean_absolute_difference_in_changes_between_members_as_percent_of_their_mean_size": 125.0}, "LDA against r²SCAN+rVV10": {"on_each_member's_sign": {"agree": 3, "disagree": 0}, "on_each_pair's_order": {"agree": 2, "disagree": 1}, "mean_difference": 1.57, "mean_absolute_difference_as_percent_of_the_mean_size": 19.7, "mean_absolute_difference_in_changes_between_members_as_percent_of_their_mean_size": 212.5}, "HSE06 against r²SCAN+rVV10": {"on_each_member's_sign": {"agree": 3, "disagree": 0}, "on_each_pair's_order": {"agree": 3, "disagree": 0}, "mean_difference": 0.3, "mean_absolute_difference_as_percent_of_the_mean_size": 3.8, "mean_absolute_difference_in_changes_between_members_as_percent_of_their_mean_size": 18.8}}}, {"quantity": "the wurtzite phase's C33, in GPa", "methods_and_checks": ["DFT, for one domain at 0 K, from structures that the learned potential PET-MAD proposed. Each functional has its own relaxations. Against measurements, the stiffness of stress-free cells in r²SCAN+rVV10 had errors of −16 to +14% (19 values) in AlN and its alloys."], "members": [{"member": "Y", "r²SCAN+rVV10": 277.0, "r²SCAN": 279.0, "PBEsol": 220.0, "LDA": 278.0, "HSE06": 275.0}, {"member": "La", "r²SCAN+rVV10": 289.0, "r²SCAN": 286.0, "PBEsol": 267.0, "LDA": 280.0, "HSE06": 286.0}, {"member": "Gd", "r²SCAN+rVV10": 289.0, "r²SCAN": 289.0, "PBEsol": 256.0, "LDA": 263.0, "HSE06": 286.0}], "agreement": {"margin": 1.5, "all methods": {"on_each_member's_sign": {"agree": 3, "disagree": 0}, "on_each_pair's_order": {"agree": 1, "disagree": 2}}, "r²SCAN against r²SCAN+rVV10": {"on_each_member's_sign": {"agree": 3, "disagree": 0}, "on_each_pair's_order": {"agree": 2, "disagree": 0, "too_close_to_tell": 1}, "mean_difference": -0.333, "mean_absolute_difference_as_percent_of_the_mean_size": 0.6, "mean_absolute_difference_in_changes_between_members_as_percent_of_their_mean_size": 41.7}, "PBEsol against r²SCAN+rVV10": {"on_each_member's_sign": {"agree": 3, "disagree": 0}, "on_each_pair's_order": {"agree": 2, "disagree": 0, "too_close_to_tell": 1}, "mean_difference": -37.3, "mean_absolute_difference_as_percent_of_the_mean_size": 13.1, "mean_absolute_difference_in_changes_between_members_as_percent_of_their_mean_size": 291.7}, "LDA against r²SCAN+rVV10": {"on_each_member's_sign": {"agree": 3, "disagree": 0}, "on_each_pair's_order": {"agree": 1, "disagree": 1, "too_close_to_tell": 1}, "mean_difference": -11.3, "mean_absolute_difference_as_percent_of_the_mean_size": 4.2, "mean_absolute_difference_in_changes_between_members_as_percent_of_their_mean_size": 225.0}, "HSE06 against r²SCAN+rVV10": {"on_each_member's_sign": {"agree": 3, "disagree": 0}, "on_each_pair's_order": {"agree": 2, "disagree": 0, "too_close_to_tell": 1}, "mean_difference": -2.67, "mean_absolute_difference_as_percent_of_the_mean_size": 0.9, "mean_absolute_difference_in_changes_between_members_as_percent_of_their_mean_size": 8.3}}}]}